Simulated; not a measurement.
{"formula": "Sc3Zn9Ga2", "space_group": "Immm", "property": "relaxed structure and formation energy", "method": {"name": "r²SCAN", "program": "dft", "known_error": "On alloys and other crystals with few anions or none in our tests, it missed measured formation enthalpies by 0.05 eV per atom and volumes by 1.5% on average. Its competing phases and elements may have used any of our builds. Put on one zero, their energies agreed within 0.13 meV per atom in nine of ten, but about one magnetic run in fifty ended in another state."}, "notes": ["A learned potential took the relaxation's first steps, and DFT finished it. No distortion of lower symmetry was looked for, except any that an order of spins or orbitals brings, so the crystal may be unstable against one.", "The hull is built from a list of measured and predicted phases of these elements, in the same method. Most of those were relaxed by a learned potential and then loosely by DFT, which in a few left the potential's cell as it was.", "In our tests the cohesive energies of 22 transition metals missed by 0.4 eV per atom on average, and a compound carries its elements' errors in proportion.", "The states at the Fermi level are averaged over about 0.1 eV.", "A label such as Sc1 counts that element's sites, in the structure's order.", "The formation energy is relative to hcp Sc (ferromagnetic in r²SCAN, unlike the real metal; the moments lower that metal by about 40 meV per Sc atom), hcp Zn and α-Ga.", "Our list of phases has no other structure of this formula, so none was compared."], "values": {"formation_energy_eV_per_atom": -0.341, "energy_above_hull_meV_per_atom": 57, "cohesive_energy_eV_per_atom": 2.56, "band_gap_eV": 0.0, "states_at_fermi_level_per_eV_per_atom": 0.4, "unenhanced_sommerfeld_coefficient_mJ_per_K2_per_mol_of_atoms": 0.94, "density_g_per_cm3": 6.32, "volume_Å3_per_atom": 16.2, "magnetic_order": "none", "dimensions_of_bonding": 3, "is_polar": false, "nearest_neighbours_Å": {"Zn–Zn": 2.41, "Zn–Ga": 2.51, "Sc–Zn": 2.91}, "neighbours": {"Sc1": "12 Zn (8 at 3.01 and 4 at 3.12 Å) and 2 Sc at 3.54 Å", "Sc2": "14 Zn at 2.91 to 3.51 Å, 2 Ga at 2.98 Å and 1 Sc at 3.54 Å", "Zn1": "4 Zn at 2.68 Å, 4 Ga at 2.69 Å and 4 Sc at 3.16 Å [cuboctahedron]", "Zn2": "4 Zn (2 at 2.48, 1 at 2.53 and 1 at 2.68 Å), 2 Ga at 2.69 Å and 4 Sc (2 at 2.99, 1 at 3.12 and 1 at 3.18 Å)", "Zn3": "4 Zn (1 at 2.41, 2 at 2.48 and 1 at 2.53 Å), 1 Ga at 2.51 Å and 4 Sc (2 at 2.91 and 2 at 3.01 Å)", "Ga": "8 Zn (2 at 2.51 and 6 at 2.69 Å) and 2 Sc at 2.98 Å"}, "shortest_distances_of_other_pairs_Å": {"Ga–Ga": 3.51}, "lowest_mixture_of_other_formulas": [{"formula": "ScZnGa", "space_group": "P6_3mc", "share_of_atoms": 0.429, "formation_energy_eV_per_atom": -0.617, "structure_is_from": "our own calculations"}, {"formula": "Sc2Zn17", "space_group": "R-3m", "share_of_atoms": 0.319, "formation_energy_eV_per_atom": -0.212, "structure_is_by_analogy": true}, {"formula": "Sc3Zn17", "space_group": "Im-3", "share_of_atoms": 0.252, "formation_energy_eV_per_atom": -0.263, "structure_is_from": "the Materials Project"}], "energy_above_that_mixture_meV_per_atom": 57}, "structure": {"cell": {"a": 4.087, "b": 9.334, "c": 11.888}, "sites": [["Sc", "2a", 0, 0, 0], ["Sc", "4i", 0, 0, 0.2976], ["Zn", "2d", 0.5, 0, 0.5], ["Zn", "8l", 0, 0.2788, 0.1443], ["Zn", "8l", 0, 0.3709, 0.3447], ["Ga", "4h", 0, 0.1882, 0.5]], "relaxed_in": "r²SCAN", "before_relaxation": {"source": "a calculated one from the Alexandria database", "space_group": "Immm", "cell": {"a": 4.16, "b": 9.394, "c": 11.995}, "sites": [["Sc", "2a", 0, 0, 0], ["Sc", "4i", 0, 0, 0.2962], ["Zn", "2d", 0.5, 0, 0.5], ["Zn", "8l", 0, 0.2795, 0.1447], ["Zn", "8l", 0, 0.3707, 0.3462], ["Ga", "4h", 0, 0.1842, 0.5]]}}, "notes_on_the_results": {"notes": ["No lower state came from starting with parallel or opposed spins."]}, "run_times": {"relaxation_and_ground_state": ["The learned potential PET-MAD, first guess at the structure, which DFT may not use (14 atoms): 10 s on 4 vCPUs (Intel Xeon).", "r²SCAN single point, 8 runs (14 atoms): from 11 s (144 k-points, light settings) to 23 s (135 k-points, spin-polarised, light settings) on 4 vCPUs, summing to 2.1 min.", "r²SCAN single point, 4 runs: from 10 s (14 atoms, 432 k-points) to 24 s (28 atoms, 90 k-points, spin-polarised, light settings) on 16 vCPUs (AMD EPYC), summing to 71 s.", "r²SCAN relaxation, 2 runs (14 atoms, 5 steps): 11 s (160 k-points) and 28 s (432 k-points) on 16 vCPUs.", "r²SCAN single point with band energies (14 atoms, 288 k-points, bands at 204 k-points): 13 s on 16 vCPUs (AMD EPYC).", "Together these used 42 vCPU-minutes."]}}